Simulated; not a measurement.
{"material": "amorphous SiO₂/largely crystalline HfO₂ with an oxide layer of 50% Ge and 50% Lu, at 10.9×10¹⁴ cations/cm²", "family": "thinner and thicker dipole layers between amorphous silica and largely crystalline hafnia", "design": {"dopant": "Ge", "codopant": "Lu", "share": 50, "cations": 12}, "added_cations_1e14_per_cm2": {"Ge": 5.44, "Lu": 5.44}, "method": "Learned potentials made this structure. NEP89 quenched the two films, and PET-MAD relaxed them, and then, with every mass set to 25 u, melted the middle of the stack at 5000 K, held it at 3200 K for 4.5 ps, cooled it to 1400 K in 9 ps and then to 100 K, and relaxed it. r²SCAN at 500 eV (PAW, Γ point, dipole correction) then relaxed it for up to 12 steps, towards 0.12 eV/Å. Atoms tagged 0 stayed where the potentials put them, and those tagged 2 moved as one body. The undoped stacks' and crystalline oxides' values were calculated beforehand in the DFT code, with the same PAW files. A threshold shift is the vacuum step of a blank, which is the same stack with a layer of HfO₂, less this stack's. The blank's layer has as many cations as this one. What HSE06 adds to the blank is taken from a blank with eight. No cell was tested for whether bonds still join the silica to the hafnia.", "check_against_measurements": "At this dose the method failed its check. With La, Al and Y, mean shifts from the blank were 0.37 V off, where predicting no shift gives 0.29, though the three came out in the measured order. From the stack with no layer, which wasn't the check's zero, they were 0.20 V off. The measured values were interpolated or scaled from other doses, and the other elements and quantities are unchecked at this one. No measured shift was compared for Ge. No measured shift was compared for Lu.", "limits": "There is no silicon channel, gate metal or fixed charge, and the layer was put at the interface by hand. The potentials have no explicit long-range electrostatics. PET-MAD's energies favour large dipoles more than r²SCAN's do, so it probably exaggerates differences between layers. The slab's free faces can set its gap. The melt's height is fixed by an assumed volume for each oxide, which the added thickness mostly repeats.", "note": "This is one small glass. Its step scatters from glass to glass by 0.6 to 1.2 V, depending on the layer, so only the mean of many is a prediction. A state's shares are as the DFT code divides it among the atoms, and another division would give other shares.", "zero_of_the_shifts": "The blank only adds HfO₂ to HfO₂, which should shift nothing, yet its vacuum step lies 0.41 ± 0.05 V from that of the stack with no layer, for an unknown cause. So the zero of these shifts is unsure by about that much, and those from the blank were mostly more negative than the measured ones. This layer's mean shift is negative from the blank and positive from the stack with no layer, so the calculation doesn't show which way it moves a threshold.", "threshold_shift_of_all_cells_V": {"mean": -0.181, "standard_error": 0.082, "cells": 127, "mean_from_the_stack_with_no_layer": 0.219}, "r2SCAN": {"vacuum_step_hafnia_less_silica_eV": 0.794, "slab_gap_eV": 3.633, "highest_filled_state_shares": {"Si": 0.0, "O": 0.95, "Hf": 0.04, "Lu": 0.01, "Ge": 0.0}, "lowest_empty_state_shares": {"Si": 0.08, "O": 0.6, "Hf": 0.07, "Lu": 0.06, "Ge": 0.18}, "threshold_shift_V": -1.534, "largest_force_left_eV_per_angstrom": 0.105, "dopants": {"Ge": {"effective_coordination_number": 4.41, "oxygen_bond_angstrom": 1.788, "share_of_its_oxygens_on_Si": 0.46, "share_of_its_oxygens_on_Hf": 0.46}, "Lu": {"effective_coordination_number": 5.75, "oxygen_bond_angstrom": 2.265, "share_of_its_oxygens_on_Si": 0.43, "share_of_its_oxygens_on_Hf": 0.63}}, "Si_O_Si_bridges": 37, "oxygens_on_one_Si": 22, "O_O_bonds": 0}, "structure_from_the_learned_potentials": {"cell_angstrom": [10.5, 10.5, 31.0], "elements": "Si O O Si Si Si Si O O Si Si O Si O O O O O O Si O O Si O O O O Si O Si O Si O O O O O O Si O O O Si O Si O Si Si O Si O Si Si O O Si O O O O O O O Si O Si O O O O O O O O O O Hf O O O O O O Hf Hf O Hf Hf Hf Hf O Hf O O Hf Hf Hf O O O O O O Hf Hf O O O O O O O Hf O O Hf O O O O O Hf O Hf O O O O O O O Hf O Hf O Hf Hf O O O Hf O Hf Hf O O O O O O O O O O Lu O Ge O Ge O Ge Lu Lu Ge Ge O O O O Lu O Lu Ge O Lu O O", "tags": "111001111100101010001101100110101000101010111000011100101001101101110101111211211211111112111211211121221121112122111221211122121221121121112211111111111111111111111111111111111", "positions_angstrom": [[8.358, 2.19, 12.054], [4.043, 0.204, 12.175], [9.77, 8.672, 13.895], [3.596, 3.694, 6.554], [5.059, 10.08, 8.374], [4.874, 5.053, 12.083], [2.715, 4.752, 17.529], [8.018, 3.171, 10.769], [7.076, 1.405, 12.684], [0.036, 9.88, 14.689], [6.963, 6.134, 8.141], [6.933, 4.547, 8.432], [10.447, 10.429, 11.019], [4.485, 0.013, 5.164], [5.4, 2.927, 16.324], [4.47, 0.942, 7.678], [8.172, 8.354, 19.327], [0.477, 1.61, 7.821], [4.698, 9.013, 7.226], [1.615, 8.083, 7.013], [3.298, 2.271, 10.251], [10.209, 5.777, 9.3], [4.222, 6.594, 6.507], [0.389, 4.321, 11.515], [4.504, 4.589, 10.571], [10.227, 4.294, 7.163], [6.672, 10.283, 8.54], [4.324, 9.059, 12.262], [3.396, 5.698, 12.63], [5.058, 1.201, 6.161], [5.292, 3.92, 13.112], [3.952, 9.093, 5.762], [9.825, 0.04, 9.558], [4.401, 7.62, 5.226], [2.312, 8.982, 5.804], [0.42, 6.954, 6.94], [1.494, 0.432, 10.962], [8.428, 6.353, 7.439], [4.359, 3.306, 9.6], [5.656, 6.439, 7.249], [1.008, 6.89, 12.665], [4.059, 3.789, 8.102], [3.986, 7.845, 15.057], [2.047, 6.034, 10.397], [7.21, 3.201, 9.354], [4.502, 2.638, 5.71], [7.608, 0.792, 7.642], [0.862, 3.185, 7.638], [8.03, 2.126, 8.513], [6.73, 7.452, 11.184], [10.462, 8.865, 11.373], [0.874, 4.942, 10.09], [9.959, 5.845, 7.679], [2.048, 3.235, 6.538], [8.019, 8.105, 11.983], [10.395, 0.1, 8.075], [6.909, 7.02, 9.592], [1.39, 3.783, 9.065], [3.802, 5.15, 5.906], [9.34, 0.467, 14.822], [2.653, 6.964, 14.89], [8.996, 0.065, 7.212], [1.542, 5.445, 16.608], [2.354, 6.751, 11.817], [0.916, 9.347, 7.814], [9.977, 4.576, 12.873], [5.773, 2.536, 9.665], [5.704, 8.719, 11.494], [6.688, 1.162, 6.326], [2.948, 2.609, 13.71], [2.917, 7.122, 7.422], [6.007, 6.205, 11.944], [4.705, 7.186, 20.135], [1.488, 0.703, 21.459], [9.75, 2.658, 20.617], [6.97, 0.095, 25.836], [8.116, 3.72, 20.005], [3.573, 0.945, 15.687], [8.9, 5.872, 24.196], [6.545, 3.556, 21.358], [9.795, 7.002, 16.776], [10.164, 3.831, 23.455], [7.731, 8.543, 15.643], [1.178, 9.82, 19.94], [4.505, 0.821, 20.014], [3.209, 2.082, 18.795], [4.367, 8.351, 18.395], [6.09, 4.602, 17.501], [0.335, 2.207, 22.407], [5.498, 5.672, 24.706], [9.309, 7.523, 22.034], [5.89, 2.039, 22.725], [6.462, 5.283, 19.278], [3.81, 9.263, 24.664], [9.305, 6.682, 20.029], [0.041, 5.788, 22.876], [7.837, 7.45, 23.49], [4.136, 2.081, 21.633], [5.311, 6.874, 15.03], [3.682, 8.619, 16.455], [6.882, 4.673, 25.68], [0.297, 4.649, 14.281], [0.602, 7.373, 23.96], [5.73, 9.714, 24.646], [10.089, 1.483, 16.907], [9.481, 10.05, 21.092], [7.644, 2.538, 23.747], [6.064, 7.619, 17.587], [5.208, 0.899, 17.93], [6.376, 6.033, 22.956], [2.222, 2.335, 23.581], [6.625, 8.351, 21.879], [2.974, 0.407, 23.409], [6.296, 7.742, 24.816], [0.106, 3.236, 17.823], [1.215, 2.752, 19.425], [1.348, 8.365, 21.283], [6.616, 0.127, 23.029], [4.856, 3.959, 23.683], [1.439, 10.362, 13.992], [3.744, 6.403, 25.208], [3.137, 3.83, 22.645], [0.612, 0.898, 18.648], [5.812, 5.416, 21.137], [8.779, 9.129, 24.107], [10.123, 0.663, 23.551], [0.437, 5.879, 20.85], [9.135, 2.259, 25.786], [3.936, 4.86, 21.082], [2.071, 5.498, 23.174], [4.69, 1.149, 24.233], [6.978, 1.495, 16.882], [3.863, 7.414, 22.384], [8.412, 0.788, 24.667], [3.114, 9.867, 19.265], [10.445, 9.171, 22.81], [8.536, 3.914, 24.881], [8.443, 0.233, 17.569], [7.391, 5.564, 16.274], [5.566, 9.463, 19.808], [2.694, 7.53, 23.964], [1.689, 9.462, 23.712], [7.536, 9.846, 20.775], [9.041, 8.728, 17.501], [0.179, 8.49, 18.696], [2.878, 3.415, 16.562], [2.144, 4.582, 19.008], [2.644, 7.285, 18.549], [9.013, 3.279, 13.06], [4.39, 8.899, 13.868], [0.895, 2.005, 15.556], [4.228, 5.332, 17.46], [8.234, 5.441, 21.141], [6.441, 0.686, 15.124], [9.67, 4.834, 16.648], [4.123, 10.046, 21.817], [3.949, 1.989, 17.106], [0.285, 9.526, 16.272], [9.807, 7.603, 12.439], [7.007, 2.985, 18.421], [6.705, 7.199, 16.036], [5.189, 1.983, 13.857], [2.494, 6.4, 20.511], [3.178, 0.615, 10.658], [2.178, 1.356, 14.646], [4.062, 9.952, 9.659], [9.072, 5.131, 18.743], [1.604, 3.407, 21.294], [8.544, 2.699, 16.349], [7.731, 10.035, 13.859], [9.454, 0.919, 11.892], [1.452, 7.632, 16.834], [4.881, 8.493, 21.379], [6.514, 1.096, 20.684], [2.347, 4.746, 14.568], [9.128, 5.955, 12.655], [3.135, 8.159, 11.642]]}, "structure_after_r2SCAN": {"cell_angstrom": [10.5, 10.5, 31.0], "elements": "Si O O Si Si Si Si O O Si Si O Si O O O O O O Si O O Si O O O O Si O Si O Si O O O O O O Si O O O Si O Si O Si Si O Si O Si Si O O Si O O O O O O O Si O Si O O O O O O O O O O Hf O O O O O O Hf Hf O Hf Hf Hf Hf O Hf O O Hf Hf Hf O O O O O O Hf Hf O O O O O O O Hf O O Hf O O O O O Hf O Hf O O O O O O O Hf O Hf O Hf Hf O O O Hf O Hf Hf O O O O O O O O O O Lu O Ge O Ge O Ge Lu Lu Ge Ge O O O O Lu O Lu Ge O Lu O O", "tags": "111001111100101010001101100110101000101010111000011100101001101101110101111211211211111112111211211121221121112122111221211122121221121121112211111111111111111111111111111111111", "positions_angstrom": [[8.407, 2.18, 12.03], [4.074, 0.14, 12.151], [9.909, 8.568, 13.841], [3.596, 3.694, 6.554], [5.059, 10.08, 8.374], [4.966, 5.037, 12.056], [2.946, 4.561, 17.428], [8.04, 3.18, 10.758], [7.137, 1.396, 12.653], [0.208, 9.76, 14.608], [6.963, 6.134, 8.141], [6.933, 4.547, 8.432], [10.487, 10.419, 10.998], [4.485, 0.013, 5.164], [5.619, 2.761, 16.195], [4.47, 0.942, 7.678], [8.404, 8.135, 19.213], [0.477, 1.61, 7.821], [4.698, 9.013, 7.226], [1.615, 8.083, 7.013], [3.328, 2.272, 10.254], [10.223, 5.786, 9.298], [4.222, 6.594, 6.507], [0.446, 4.295, 11.479], [4.619, 4.574, 10.535], [10.227, 4.294, 7.163], [6.672, 10.283, 8.54], [4.409, 9.016, 12.198], [3.462, 5.632, 12.545], [5.058, 1.201, 6.161], [5.376, 3.93, 13.109], [3.952, 9.093, 5.762], [9.827, 0.034, 9.551], [4.401, 7.62, 5.226], [2.312, 8.982, 5.804], [0.42, 6.954, 6.94], [1.516, 0.458, 10.916], [8.428, 6.353, 7.439], [4.392, 3.29, 9.591], [5.656, 6.439, 7.249], [1.094, 6.855, 12.575], [4.059, 3.789, 8.102], [4.167, 7.691, 14.952], [2.11, 6.009, 10.324], [7.219, 3.202, 9.353], [4.502, 2.638, 5.71], [7.608, 0.792, 7.642], [0.862, 3.185, 7.638], [8.03, 2.126, 8.513], [6.798, 7.451, 11.15], [10.53, 8.854, 11.324], [0.902, 4.952, 10.071], [9.959, 5.845, 7.679], [2.048, 3.235, 6.538], [8.109, 8.059, 11.928], [10.395, 0.1, 8.075], [6.936, 7.026, 9.558], [1.39, 3.783, 9.065], [3.802, 5.15, 5.906], [9.519, 0.351, 14.744], [2.826, 6.821, 14.786], [8.996, 0.065, 7.212], [1.768, 5.256, 16.513], [2.446, 6.706, 11.75], [0.916, 9.347, 7.814], [10.056, 4.541, 12.849], [5.794, 2.497, 9.627], [5.799, 8.738, 11.416], [6.688, 1.162, 6.326], [3.117, 2.49, 13.625], [2.917, 7.122, 7.422], [6.065, 6.218, 11.912], [4.944, 6.941, 19.991], [1.761, 0.433, 21.329], [10.008, 2.45, 20.502], [7.257, -0.174, 25.708], [8.376, 3.52, 19.876], [3.773, 0.794, 15.566], [9.187, 5.603, 24.068], [6.82, 3.324, 21.228], [10.001, 6.836, 16.601], [10.451, 3.562, 23.327], [7.878, 8.396, 15.525], [1.43, 9.586, 19.81], [4.75, 0.579, 19.901], [3.445, 1.868, 18.698], [4.599, 8.116, 18.281], [6.337, 4.454, 17.403], [0.616, 1.945, 22.298], [5.785, 5.403, 24.578], [9.589, 7.266, 21.914], [6.176, 1.796, 22.6], [6.735, 5.097, 19.178], [4.098, 8.994, 24.536], [9.583, 6.479, 19.92], [0.324, 5.517, 22.756], [8.124, 7.181, 23.362], [4.409, 1.819, 21.524], [5.491, 6.725, 14.875], [3.904, 8.444, 16.362], [7.17, 4.404, 25.552], [0.433, 4.564, 14.216], [0.89, 7.104, 23.832], [6.017, 9.445, 24.518], [10.311, 1.302, 16.82], [9.737, 9.802, 20.983], [7.931, 2.269, 23.618], [6.286, 7.335, 17.455], [5.437, 0.699, 17.814], [6.686, 5.748, 22.843], [2.509, 2.066, 23.453], [6.89, 8.067, 21.738], [3.262, 0.138, 23.281], [6.583, 7.473, 24.688], [0.327, 3.044, 17.724], [1.444, 2.543, 19.312], [1.608, 8.107, 21.126], [6.903, -0.142, 22.901], [5.143, 3.69, 23.555], [1.603, 10.23, 13.881], [4.031, 6.134, 25.08], [3.422, 3.567, 22.522], [0.859, 0.687, 18.53], [6.074, 5.182, 21.035], [9.066, 8.86, 23.979], [10.41, 0.394, 23.423], [0.693, 5.621, 20.724], [9.422, 1.99, 25.658], [4.212, 4.6, 20.958], [2.358, 5.229, 23.046], [4.978, 0.88, 24.104], [7.215, 1.311, 16.82], [4.171, 7.14, 22.266], [8.7, 0.518, 24.539], [3.357, 9.646, 19.127], [10.73, 8.91, 22.699], [8.824, 3.645, 24.753], [8.666, 0.042, 17.48], [7.603, 5.363, 16.088], [5.821, 9.219, 19.671], [2.981, 7.262, 23.836], [1.976, 9.193, 23.584], [7.784, 9.614, 20.686], [9.222, 8.52, 17.392], [0.391, 8.265, 18.562], [3.1, 3.218, 16.476], [2.386, 4.369, 18.906], [2.866, 7.065, 18.435], [9.074, 3.261, 13.031], [4.519, 8.78, 13.782], [1.085, 1.87, 15.444], [4.461, 5.134, 17.36], [8.507, 5.215, 21.011], [6.631, 0.537, 15.066], [9.883, 4.65, 16.527], [4.385, 9.777, 21.679], [4.174, 1.8, 17.019], [0.486, 9.397, 16.176], [9.905, 7.556, 12.38], [7.204, 2.81, 18.312], [6.906, 6.998, 15.872], [5.374, 1.994, 13.954], [2.752, 6.138, 20.398], [3.21, 0.614, 10.675], [2.368, 1.208, 14.544], [4.059, 9.951, 9.643], [9.307, 4.961, 18.605], [1.88, 3.142, 21.183], [8.753, 2.532, 16.269], [7.875, 9.945, 13.785], [9.501, 0.909, 11.87], [1.647, 7.458, 16.741], [5.153, 8.232, 21.241], [6.771, 0.853, 20.564], [2.506, 4.587, 14.48], [9.218, 5.922, 12.643], [3.248, 8.093, 11.556]]}, "run_times": ["melt and quench of 2 cells with the learned potential PET-MAD, 64 runs (177 atoms): 4,263 to 6,006 s each on 4 vCPUs (AMD EPYC).", "r²SCAN relaxation, 127 runs (177 atoms): 154 to 1,325 s each on 16 vCPUs (AMD EPYC, Intel Xeon).", "HSE06 single point, 4 runs (177 atoms): 616 to 988 s each on 16 vCPUs (AMD EPYC, Intel Xeon).", "r²SCAN relaxation (177 atoms): 655 s on 16 vCPUs (Intel Xeon)."]}